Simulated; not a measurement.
{"material": "amorphous Mo₄₃Ta₃₅W₂₂", "family": "amorphous metals", "design": {"base": "Mo", "second": "W", "second_percent": 22, "third": "Ta", "third_percent": 35, "fourth": null, "fourth_percent": 0}, "nominal_atomic_percent": {"Mo": 43.0, "Ta": 35.0, "W": 22.0}, "method": "The learned potential PET-MAD-S 1.6 cooled 6 melts of about 99 atoms (starting temperature 2800 to 3100 K) at 22 to 69 K/ps, with its pressure corrected to DFT's, to 45% of their starting temperature, and then to 300 K in a few ps. r²SCAN then relaxed each glass's atoms and volume at 0 K. So fast a quench leaves more disorder than a real glass has, and the composition may really crystallise or unmix. VASP then calculated the cells in r²SCAN at one k-point, without spin. A cell counts as relaxed if no force is over 0.15 eV/Å. For the moduli, our DFT code relaxed the atoms of each cell further, to a tolerance of 0.01 eV/Å, in r²SCAN at one k-point, at VASP's volume and with spin treated as in VASP. In the cells that gave moduli, no atom moved by more than 0.03 Å. Our DFT code then relaxed the atoms again under each of six strains, at ±1%. A cell gives no moduli if an atom then moves by over 0.15 Å. The cells that stay elastic may be stiffer than the others. One k-point is coarse for a metal, so a finer mesh could move the moduli either way. The moduli are Voigt's averages, an upper bound. Neighbours are counted within the mean of their solid-angle shells, and their means are over the atoms. The mean bond length averages each kind of bond's median. The formation energy is from the elements' crystals and molecules, whose runs had their own cutoff and k-meshes, with no correction.", "check_against_measurements": {"summary": "Against measurements on amorphous metals, this method's mean error, and its root-mean-square error in a change, were: density 3% high and 9% (31 cases); Young's modulus 9% low and 17% (58 cases, and 2 with no value). Over amorphous materials of all sorts, they were 1% high and 2% for 50 bond lengths, and 1% high and 13% for 53 coordination numbers. No formation energy or thermal conductivity was compared. Magnetisations were compared almost only for alloys rich in Fe, Co and Ni. The spins start parallel, so a dilute alloy can keep a moment here and really be no ferromagnet, as Co₄₅Y₅₅ did, with 0.12 T. Moduli for which DFT relaxed the atoms under strain, as here, weren't compared with measurements. In those that were, a learned potential proposed how the atoms shift, which relaxes them less fully, and so gives stiffer values. So this record's method is probably further below measured moduli, on average, than that comparison shows.", "properties": {"density": {"bar": "missed, with an error in a change of 9%, against a bar of 5.5% and 80% for predicting no change", "least_change_taken_as_resolved": "10%"}, "Young's modulus": {"bar": "unchecked", "least_change_taken_as_resolved": "22%"}}}, "density_g_per_cm3": {"mean": 14.123, "standard_error": 0.018, "cells": 4}, "youngs_modulus_gpa": {"mean": 144.027, "standard_error": 3.963, "cells": 4}, "mean_coordination": {"mean": 12.909, "standard_error": 0.031, "cells": 4}, "mean_bond_length_angstrom": {"mean": 2.933, "standard_error": 0.002, "cells": 4}, "formation_energy_ev_per_atom": {"mean": 0.249, "standard_error": 0.011, "cells": 4}, "reuss_lower_bound_on_youngs_modulus_gpa": 138.446, "neighbours": {"Mo": {"Mo": {"number": 5.129, "median_distance_angstrom": 2.905}, "Ta": {"number": 4.853, "median_distance_angstrom": 2.943}, "W": {"number": 2.688, "median_distance_angstrom": 2.894}}, "Ta": {"Mo": {"number": 5.978, "median_distance_angstrom": 2.943}, "Ta": {"number": 4.377, "median_distance_angstrom": 3.026}, "W": {"number": 3.043, "median_distance_angstrom": 2.95}}, "W": {"Mo": {"number": 5.193, "median_distance_angstrom": 2.894}, "Ta": {"number": 4.773, "median_distance_angstrom": 2.95}, "W": {"number": 2.636, "median_distance_angstrom": 2.818}}}, "notes_on_the_results": {"remarks": ["1 of the 6 melts showed Bragg peaks at first, and ended amorphous only when cooled again, faster.", "2 of the 6 melts ended with crystallites or stacked layers, and are left out."]}, "run_times": ["tight r²SCAN relaxation in our DFT code, 4 runs (98 to 102 atoms): 36 to 72 s each on 16 vCPUs (AMD EPYC, Intel Xeon).", "r²SCAN relaxations in our DFT code at a strain of each sign, 24 runs (98 to 102 atoms): 87 to 406 s each on 16 vCPUs (AMD EPYC, Intel Xeon)."]}